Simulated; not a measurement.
{"formula": "Ti8MnSn2", "space_group": "Immm", "property": "magnetic ground state among collinear orders", "method": {"name": "r²SCAN", "program": "dft", "known_error": "On metals of V to Ni other than oxides and halides in our tests, it told rightly whether a magnet has a net moment or is an antiferromagnet in 82 of 96, made strong magnets' net moments 14% too large on average, and gave moments to 13 of 22 that have no magnetic order. Its competing phases and elements may have used any of our builds. Put on one zero, their energies agreed within 0.13 meV per atom in nine of ten, but about one magnetic run in fifty ended in another state."}, "notes": ["The moments are spins alone, and a site's is that within a sphere whose radius is about 0.4 of its atom's shortest bond.", "A label such as Ti1 counts that element's sites, in the structure's order.", "The values with spin–orbit coupling rest on a further run, with no atom moved and the spins started along c. All the others leave it out.", "Plain r²SCAN's moments in the antiferromagnetic metals that we tested were about right where the measured ones are large, but 1 to 2 μB too high where those are about 2 μB or less. Plain r²SCAN also gives moments, small or large, to many metals that have no magnetic order."], "caution": "Some of these results are doubtful; see the notes after them.", "structure": {"cell": {"a": 4.688, "b": 6.147, "c": 13.325}, "sites": [["Ti", "4g", 0, 0.2558, 0], ["Ti", "4i", 0, 0, 0.172], ["Ti", "8l", 0, 0.2388, 0.3755], ["Mn", "2b", 0, 0.5, 0.5], ["Sn", "4j", 0.5, 0, 0.311]], "relaxed_in": "r²SCAN", "starting_structure": "a calculated one from the Alexandria database"}, "values": {"magnetic_order": "antiferromagnetic", "kind_of_order_is_decided_in_this_method": true, "net_moment_μB_per_formula_unit": 0.0, "site_moments_μB": {"Ti1": [0.46, -0.46], "Ti2": [1.05, -1.05], "Ti3": [0.28, -0.28], "Mn": [0.85, -0.85]}, "with_spin_orbit": {"sizes_of_spin_moments_μB": {"Ti": {"from": 0.3, "to": 1.04}, "Mn": 0.87}}, "without_it_on_the_same_k_points": {"sizes_of_spin_moments_μB": {"Ti": {"from": 0.3, "to": 1.04}, "Mn": 0.87}}, "list_of_orders": [{"order": "the ground state's order (spins opposed in all of the Mn–Ti3 pairs at 2.30 Å, none of the Ti1–Ti2 pairs at 2.76 Å, all of the Mn–Ti1 pairs at 2.82 Å, none of the Ti3–Ti3 pairs at 2.90 Å and all of the Ti2–Ti2 pairs at 4.39 Å)", "energy_meV_per_magnetic_atom": -52}, {"order": "spins opposed in all of the Mn–Ti3 pairs at 2.30 Å, none of the Ti1–Ti2 pairs at 2.76 Å, all of the Mn–Ti1 pairs at 2.82 Å, all of the Ti3–Ti3 pairs at 2.90 Å and half of the Ti2–Ti2 pairs at 4.39 Å", "energy_meV_per_magnetic_atom": -42}, {"order": "spins opposed in all of the Mn–Ti3 pairs at 2.30 Å, half of the Ti1–Ti2 pairs at 2.76 Å, all of the Mn–Ti1 pairs at 2.82 Å, none of the Ti3–Ti3 pairs at 2.90 Å and all of the Ti2–Ti2 pairs at 4.39 Å (0.2 to 1.0 μB on only 3/4 of the Ti and 0.6 μB on Mn)", "energy_meV_per_magnetic_atom": -13.5}, {"order": "parallel spins (0.6 μB on only half of the Ti and 0.2 μB on Mn)", "energy_meV_per_magnetic_atom": 0}]}, "ground_state": {"method": "r²SCAN", "program": "dft", "energy_above_hull_meV_per_atom": 48}, "notes_on_the_results": {"notes": ["By their coarse meshes of k-points, the list's energies can be several meV off.", "Spins are opposed in all of the Mn–Ti2 pairs at 3.28 Å and in all of the Ti2–Ti2 pairs at 4.39 Å. The spins form alternating (100) layers, 2.3 Å apart.", "This is the lowest state found from 25 collinear starts. The list's distances and energies, per magnetic atom, are from rougher runs with fewer k-points, on the structure relaxed from parallel spins. With the two compared states relaxed and with the full k-points, this state lies 57 meV per magnetic atom below the state whose large Ti spins are parallel. The list leaves out further states, from −11.4 up. The atoms that count as magnetic here are 1/4 of the Ti and all of the Mn."]}}